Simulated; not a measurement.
{"formula": "LaSiAs3", "space_group": "Pna2_1", "property": "relaxed structure and formation energy", "method": {"name": "r²SCAN", "program": "dft", "known_error": "On compounds other than oxides and halides in our tests, it missed measured formation enthalpies by 0.06 eV per atom and volumes by 1.6% on average. Its competing phases and elements may have used any of our builds. Put on one zero, their energies agreed within 0.13 meV per atom in nine of ten, but about one magnetic run in fifty ended in another state."}, "notes": ["A learned potential took the relaxation's first steps, and DFT finished it. No distortion of lower symmetry was looked for, except any that an order of spins or orbitals brings, so the crystal may be unstable against one.", "The hull is built from a list of measured and predicted phases of these elements, in the same method. Most of those were relaxed by a learned potential and then loosely by DFT, which in a few left the potential's cell as it was.", "A label such as La1 counts that element's sites, in the structure's order."], "caution": "Some of these results are doubtful; see the notes after them.", "structure": {"cell": {"a": 6.126, "b": 26.546, "c": 5.998}, "sites": [["La", "4a", 0.0185, 0.091, 0.0006], ["La", "4a", 0.0192, 0.4026, 0.5], ["Si", "4a", 0.0642, 0.7942, 0.0808], ["Si", "4a", 0.1101, 0.2916, 0.0789], ["As", "4a", 0.0128, 0.3736, 0.998], ["As", "4a", 0.0234, 0.7888, 0.4718], ["As", "4a", 0.0227, 0.1233, 0.4979], ["As", "4a", 0.0714, 0.2851, 0.4704], ["As", "4a", 0.1993, 0.5021, 0.2139], ["As", "4a", 0.2011, 0.5021, 0.7936]], "relaxed_in": "r²SCAN", "before_relaxation": {"source": "a calculated one from the Materials Project", "space_group": "Pna2_1", "cell": {"a": 6.132, "b": 26.68, "c": 6.013}, "sites": [["La", "4a", 0.0159, 0.0906, 0], ["La", "4a", 0.0174, 0.4035, 0.4997], ["Si", "4a", 0.0633, 0.7947, 0.0794], ["Si", "4a", 0.1126, 0.2922, 0.0776], ["As", "4a", 0.0115, 0.3749, 0.9972], ["As", "4a", 0.016, 0.7897, 0.4729], ["As", "4a", 0.0211, 0.1219, 0.4965], ["As", "4a", 0.0674, 0.286, 0.4717], ["As", "4a", 0.2031, 0.5021, 0.2207], ["As", "4a", 0.2051, 0.5017, 0.7936]]}}, "values": {"formation_energy_eV_per_atom": -0.798, "energy_above_hull_meV_per_atom": 5, "cohesive_energy_eV_per_atom": 4.24, "band_gap_eV": 0.13, "gap_is_direct": false, "least_direct_gap_eV": 0.51, "density_g_per_cm3": 5.34, "volume_Å3_per_atom": 24.38, "magnetic_order": "none", "dimensions_of_bonding": 3, "is_polar": true, "nearest_neighbours_Å": {"Si–As": 2.31, "As–As": 2.5, "La–As": 3.08}, "neighbours": {"La1": "9 As at 3.10 to 3.41 Å", "La2": "9 As at 3.08 to 3.36 Å", "Si1 and Si2": "4 As at 2.31 to 2.37 Å [SiAs₄, with angles of 99 to 135°]", "As1 and As3": "1 Si at 2.31 Å and 4 La at 3.08 to 3.24 Å", "As2 and As4": "3 Si at 2.34 to 2.37 Å and 1 La at 3.14 to 3.20 Å", "As5 and As6": "2 As at 2.50 to 2.52 Å (101° apart) and 4 La at 3.12 to 3.41 Å"}, "shortest_distances_of_other_pairs_Å": {"Si–Si": 3.59, "La–Si": 3.88}, "lowest_mixture_of_other_formulas": [{"formula": "SiAs2", "space_group": "Pbam", "share_of_atoms": 0.6, "formation_energy_eV_per_atom": -0.113, "structure_is_from": "the Materials Project"}, {"formula": "LaAs", "space_group": "Fm-3m", "share_of_atoms": 0.4, "formation_energy_eV_per_atom": -1.838, "structure_is_from": "the Materials Project"}], "energy_above_that_mixture_meV_per_atom": 5}, "measured": ["Measured on LaSiAs3 (Pbca): volume 23.89 Å³/atom (diffraction)."], "notes_on_the_results": {"notes": ["With a gap as narrow as this crystal's, r²SCAN can put the wrong valley lowest, as it does in Ge.", "Through its 9 As, each La shares faces with 4 La, edges with 4 La and 2 Si, and corners with 4 La and 3 Si. Through its 4 As, each Si shares edges with 2 La, and corners with 3 La and 6 Si (Si–As–Si 100 to 112°).", "The formation energy is relative to double hcp La, diamond Si and black As (not its usual form).", "Learned potentials relaxed some other structures of this formula and put them higher, and DFT didn't calculate them, so one may still be lower. The nearest is in space group Pbca, and is estimated to lie about 35 meV per atom higher.", "The relaxed crystal is itself among the listed phases, one from the Materials Project, and the Materials Project or the COD lists a sample in its space group.", "No moments survive from a start with parallel spins.", "The band gap is indirect, from Γ to the zone-boundary point k = (0.5, 0, 0). The least direct gap lies at a point near k = (0.48, 0, 0). Here k is in the reciprocal axes of the conventional cell.", "In r²SCAN, a gap as narrow as this crystal's is often half the real one, or less."]}, "run_times": {"relaxation_and_ground_state": ["The learned potential PET-MAD, first guess at the structure, which DFT may not use (40 atoms): 18 s on 4 vCPUs (AMD EPYC).", "r²SCAN single point, 4 runs (40 atoms): from 21 s (18 k-points, spin-polarised, light settings) to 60 s (96 k-points) on 16 vCPUs, summing to 2.3 min.", "r²SCAN single point (40 atoms, 18 k-points, light settings): 40 s on 4 vCPUs (AMD EPYC).", "r²SCAN relaxation (40 atoms, 24 k-points, 6 steps): 42 s on 16 vCPUs (AMD EPYC).", "r²SCAN single point with band energies, 6 runs (40 atoms, 24 k-points): from 27 s (bands at 10 k-points) to 88 s (bands at 51 k-points) on 16 vCPUs (AMD EPYC), summing to 4.7 min.", "Together these used 2.1 vCPU-hours."]}}